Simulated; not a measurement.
{"formula": "CaZnGe2O6", "space_group": "C2/c", "property": "point defect", "of": {"defect": "Eu on Ca's site"}, "method": {"name": "HSE06 supercell at one k-point, with the atoms held where r²SCAN left them after a search in PBEsol, and corrected for its size", "program": "VASP 6.6.1, with our DFT code for the band gap and the permittivities, and pydefect 0.10.1 for the correction", "known_error": "Levels of a 4f shell weren't checked against measurement, but in r²SCAN Eu's lay 1.1 and 2.9 eV nearer the valence band, in two crystals, than an empirical model of spectra puts them."}, "notes": ["Charges from +3 to −1 were calculated, in a supercell of 80 atoms whose images lie 10.2 Å apart. There, at one mean-value k-point, away from Γ, VASP relaxed 17 defect structures with PBEsol, and then, with r²SCAN, the best at each charge that the defect held. A relaxation stops, often at its first step in the second functional, once it is predicted to gain under 4 meV more in the first or 8 meV in the second, and that gain is counted. One that runs out of steps may have up to 50 meV left. The size correction (after Kumagai and Oba) uses a static permittivity of 9.9 to 10.4 by axis.", "Where Eu has a partly filled d or f shell, its levels are less sure, since its structures and spins come from semilocal functionals, and a hybrid too can misplace such a shell. Spin–orbit coupling is left out, though it is strong in the f shell of Eu.", "Each charge's spin was set by Hund's rule. Only the nearest neighbours are listed, so longer bonds may be left out.", "The remaining notes are on the crystal's structure and ground state.", "The gap in r²SCAN is typically 20 to 30% too narrow, by our tests."], "caution": "Some of these results are doubtful; see the notes after them.", "structure": {"cell": {"a": 10.173, "b": 8.958, "c": 5.434, "beta": 105.26}, "sites": [["Ca", "4e", 0, 0.1956, 0.25], ["Zn", "4e", 0, 0.5916, 0.25], ["Ge", "8f", 0.2157, 0.0986, 0.7732], ["O", "8f", 0.1085, 0.4076, 0.1343], ["O", "8f", 0.1372, 0.2631, 0.6564], ["O", "8f", 0.1413, 0.0294, 0.0153]], "relaxed_in": "r²SCAN", "starting_structure": "a measured one from the Crystallography Open Database"}, "values": {"host_band_gap_eV": 4.5, "stable_charges": [1, 0], "transition_levels": [{"charges": "+1/0", "above_valence_band_eV": 3.22, "below_conduction_band_eV": 1.28}]}, "ground_state": {"method": "r²SCAN", "program": "our DFT code", "energy_above_hull_meV_per_atom": 10, "magnetic_order": "none"}, "notes_on_the_results": {"notes": ["VASP then ran HSE06 on three of the defect's structures and on the perfect cell, with the atoms held. Those are the states that were stable in r²SCAN or might become so, with any other spin that lay lowest in PBEsol but that neither of the two could hold, and the hybrid hasn't tested any other charge. The valence-band top is the perfect cell's highest level, moved by r²SCAN's step from its k-point to the true top, and the gap of 4.5 eV is HSE06's by our DFT code.", "As the Fermi level rises through the gap, the defect's charge goes from +1 to 0. (+1/0) lies 3.22 eV above the valence-band top and 1.28 eV below the conduction-band bottom. No negative state was found to be stable in the gap.", "Counting from the valence-band top, the study from r²SCAN's energies, in the same gap, has (+1/0) at 3.00 eV.", "At a charge of +1, with six unpaired electrons and 99% of the atoms' spin on one Eu, it has 8 O at 2.30 to 2.63 Å, where Ca had 8 O at 2.36 to 2.67 Å. At a charge of 0, with seven unpaired electrons and 99% of the atoms' spin on one Eu, it has 8 O at 2.44 to 2.66 Å, where Ca had 8 O at 2.36 to 2.67 Å.", "In HSE06 some of the charge is in a band at a charge of −1, so that state is left out.", "HSE06 often makes so wide a gap too narrow, by a few tenths of an eV or, in the widest, by over 2 eV, so levels may lie further from one edge or both than is given, and one just inside the true gap may be missed."]}, "run_times": {"this_property": ["Our DFT code, r²SCAN single point (20 atoms, 45 k-points): 20 s on 4 vCPUs (Intel Xeon Platinum 8488C).", "Our DFT code, HSE06 single point with band energies (20 atoms, 30 k-points, bands at 1 k-point): 74 s on 16 vCPUs (Intel Xeon).", "Our DFT code, r²SCAN single point with band energies (20 atoms, 90 k-points, bands at 4 k-points): 11 s on 4 vCPUs (AMD EPYC).", "Our DFT code, r²SCAN DFPT Γ-point phonons, permittivity and Born charges with their ground state (20 atoms, 45 k-points, further k-points of its own for the field's response): 44 s on 16 vCPUs (AMD EPYC).", "pydefect, finite-size charge corrections, 20 runs: 1 to 3 s each on 4 vCPUs, summing to 46 s.", "Its runs, timed or not, include those on the perfect crystal, and the semilocal search for the defect's structures."]}}